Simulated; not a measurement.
{"formula": "Li5Fe3O2F10", "space_group": "P1", "property": "refractive index and optical absorption", "method": {"name": "r²SCAN+U by independent particles, moved to HSE06's gap, without excitons, local fields, phonons or spin–orbit coupling", "program": "dft", "known_error": "We have no test on magnets, and in our tests on 54 other crystals with direct gaps over 1.2 eV, it missed the refractive index measured below the gap by 3% on average."}, "notes": ["In a magnet one shift for all transitions is crude, and those within an ion's own shell, which colour many such crystals, are missing.", "The onsets share the error of HSE06's gap. In our tests on 44 magnetic insulators of 3d metals, HSE06 missed the measured gap, mostly an edge of absorption, by 0.7 eV on average, and was usually too wide.", "Coordinates of k are in the reciprocal axes of the conventional cell.", "The remaining notes are on the crystal's structure and ground state.", "In our tests on five chlorides and bromides, the gap in r²SCAN with a U was up to 1.5 eV too narrow. We have tested no fluoride, whose gap may be several eV too narrow.", "r²SCAN+U can choose the wrong magnetic order, or give one to a crystal that really has none."], "caution": "The crystal's structure or ground state is in some doubt; see the notes after the results.", "values": {"refractive_index_at_long_wavelengths": 1.62, "electronic_permittivity": 2.64, "refractive_index_at_589_nm": 1.66, "refractive_index_at_589_nm_by_polarisation": {"at 32° from b": 1.61, "at 11° from c": 1.62, "at 13° from a": 1.75}, "birefringence_at_long_wavelengths": 0.117, "birefringence_at_589_nm": 0.147, "abbe_number": 20, "onset_of_direct_absorption_at_1_per_μm_eV": 3.2, "onset_above_band_gap_eV": 0.32, "onset_of_direct_absorption_at_10_per_μm_eV": 3.84, "direct_absorption_at_589_nm_per_μm": 0, "efficiency_of_an_ideal_solar_cell_0.5_μm_thick_by_direct_absorption_percent": 1.9}, "structure": {"cell": {"a": 5.057, "b": 5.432, "c": 8.821, "alpha": 106.44, "beta": 90.1, "gamma": 117.12}, "sites": [["Li", "1a", 0, 0, 0], ["Li", "1a", 0.0907, 0.1541, 0.3619], ["Li", "1a", 0.5815, 0.0594, 0.511], ["Li", "1a", 0.6763, 0.2046, 0.8505], ["Li", "1a", 0.7867, 0.5325, 0.2678], ["Fe", "1a", 0.3198, 0.5753, 0.7625], ["Fe", "1a", 0.3419, 0.6373, 0.1257], ["Fe", "1a", 0.8593, 0.6629, 0.6184], ["O", "1a", 0.7338, 0.8432, 0.7956], ["O", "1a", 0.9106, 0.4067, 0.7107], ["F", "1a", 0.2732, 0.8591, 0.3115], ["F", "1a", 0.2961, 0.8429, 0.9846], ["F", "1a", 0.3049, 0.8944, 0.6592], ["F", "1a", 0.3523, 0.3554, 0.2137], ["F", "1a", 0.3651, 0.3737, 0.9125], ["F", "1a", 0.3948, 0.3599, 0.5559], ["F", "1a", 0.773, 0.8429, 0.1573], ["F", "1a", 0.803, 0.8454, 0.4643], ["F", "1a", 0.8591, 0.3662, 0.4088], ["F", "1a", 0.9113, 0.3686, 0.0664]], "relaxed_in": "r²SCAN+U (U = 2.5 eV on Fe)", "starting_structure": "a calculated one from the Alexandria database"}, "ground_state": {"method": "r²SCAN+U", "program": "dft", "energy_above_hull_meV_per_atom": 76, "magnetic_order": "ferrimagnetic", "kind_of_order_is_decided_in_this_method": false}, "notes_on_the_results": {"notes": ["Every transition is moved up by 1.18 eV, which makes the least direct gap 3.13 eV, as in HSE06. The band gap in HSE06 is 2.88 eV, and without a phonon or the flip of a spin nothing is absorbed between the two.", "The transition across r²SCAN+U's least direct gap, at the zone-boundary point k = (0, 0, 0.5), is weak: its Kane energy 2|p|²/m is 0.01 eV, as a mean over polarisations. No transition at that point up to 3.0 eV higher has a mean Kane energy of 1 eV.", "Some polarisation reaches 1 per μm at 3.14 eV, and at 4.10 eV all of them do, a spread of 0.96 eV. The first polarisation lies at 4° from c and the last at 53° from b, 58° apart. In between, the strongest absorption falls back to 0.25 per μm, at 3.52 eV.", "Up to 10 eV, the mean ε₂, smoothed by 0.1 eV, has 6 peaks, of which the lowest in energy and the most prominent are 0.90 at 3.9 eV, 1.6 at 4.9 eV, 1.9 at 6.9 eV and 2.1 at 7.6 eV.", "Sunlight (AM1.5G) offers 2.6 mA/cm² above the band gap of 2.88 eV, of which a film 500 nm thick on a mirror, with no reflection at its front, absorbs 0.8 by direct transitions. With only the radiative loss of a perfect absorber with that gap, a film's efficiency would be 1.9%.", "The remaining notes are on the crystal's structure and ground state.", "The magnetic order is undecided, since the lowest states are too close to rank with confidence."]}, "run_times": {"this_property": ["HSE06 single point (20 atoms, 32 k-points, spin-polarised): 53 s on 16 vCPUs (Intel Xeon).", "r²SCAN+U single point with independent-particle optics (20 atoms, 224 k-points, 140 bands, k·p interpolation between the k-points, spin-polarised): 4.2 min on 16 vCPUs (Intel Xeon).", "r²SCAN+U single point with independent-particle optics (20 atoms, 224 k-points, 1 k-point for the optics, 42 empty bands, spin-polarised): 2.3 min on 16 vCPUs (Intel Xeon).", "Together these used 1.9 vCPU-hours."]}}